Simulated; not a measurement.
{"formula": "Ca2Pd3GaAl4", "space_group": "P-4m2", "property": "orbital make-up of the electronic states", "method": {"name": "r²SCAN, with Löwdin's projections of the states", "program": "our DFT code", "known_error": "In our tests on 61 crystals, our DFT code and VASP agreed within 0.05 eV on a centre and 1 point on a share nine times in ten, but another choice of orbitals often changes a share by 10 to 60% of itself, and typically moves a centre by 0.1 eV, or by 0.3 for an early metal's d and 0.7 for a metal's p."}, "notes": ["Our DFT code projects the states on free atoms' orbitals, made orthogonal by Löwdin's method, and our own script averages over energy, so counts and shares are approximate.", "A shell's centre is the mean energy of the middle 80% of its filled states, over all its element's atoms, and its marks are the means around their 10% and 90% points. Its count includes its share of the bonds, so a formally empty shell has one too.", "Energies are from the Fermi level, and states are counted down to −12 eV, or −17 for Ga 4s, Ga 4p and Al 3p. A shell may have gaps between its marks, so its centre is a mean and needn't be a level. Weight in a distant band can pull a mark far out, and the centre too.", "Densities of states are of both spins, and are converged to about 5%, except beside narrow peaks and in dips. Those at the Fermi level are averaged over about 0.1 eV, so beside a steep edge they take in its tail.", "The rest of the states lies in shells that aren't named, such as most elements' outer s, or in no orbital, as between the atoms. Most metals' empty p shells aren't projected on, so their neighbours' counts and shares take in part of that weight.", "The empty d shell of Ca is projected on for the shares, and not for the counts.", "The d shell of Ca is wide enough to take in part of the neighbours' states, so its weight at the Fermi level can be too high."], "structure": {"cell": {"a": 4.227, "c": 10.665}, "sites": [["Ca", "2g", 0, 0.5, 0.2484], ["Pd", "1a", 0, 0, 0], ["Pd", "2g", 0, 0.5, 0.6299], ["Ga", "1b", 0.5, 0.5, 0], ["Al", "1c", 0.5, 0.5, 0.5], ["Al", "1d", 0, 0, 0.5], ["Al", "2g", 0, 0.5, 0.8641]], "relaxed_in": "r²SCAN", "starting_structure": "a calculated one from the Alexandria database"}, "values": {"filled_shells": {"Pd 4d": {"electrons_per_atom": 9.4, "centre_eV": -3.72, "lower_mark_eV": -4.9, "upper_mark_eV": -2.4}, "Ga 4s": {"electrons_per_atom": 1.1, "centre_eV": -6.88, "lower_mark_eV": -9.1, "upper_mark_eV": -1.8}, "Ga 4p": {"electrons_per_atom": 2.6, "centre_eV": -3.22, "lower_mark_eV": -6.5, "upper_mark_eV": -0.6}, "Al 3p": {"electrons_per_atom": 2.3, "centre_eV": -2.92, "lower_mark_eV": -6.6, "upper_mark_eV": -0.4}}, "states_at_the_fermi_level_per_eV_per_atom": 0.47, "mean_states_per_eV_per_atom_in_ranges_from_the_fermi_level": {"−1.5 to 0 eV": 0.43, "−0.3 to 0 eV": 0.46, "0 to 0.3 eV": 0.48, "0 to 1.5 eV": 0.38}, "shares_at_the_fermi_level_percent": {"Al 3p": 47, "Ca 3d": 20, "Pd 4d": 13, "Ga 4p": 6, "Ga 4s": 1, "the rest": 13}, "states_at_the_fermi_level_per_eV_per_atom_of_its_element": {"Ca 3d": 0.46, "Pd 4d": 0.2, "Ga 4s": 0.035, "Ga 4p": 0.28, "Al 3p": 0.55}}, "ground_state": {"method": "r²SCAN", "program": "our DFT code", "energy_above_hull_meV_per_atom": 88, "magnetic_order": "none"}, "notes_on_the_results": {"notes": ["Within 1.5 eV of the Fermi level the density of states, per eV and atom and averaged over about 0.1 eV, is highest (0.49) at +0.15 eV. Within 1.5 eV of the Fermi level it is lowest (0.29) at +1.45 eV."]}, "run_times": {"this_property": ["Our DFT code, r²SCAN single point with density of states, 2 runs (10 atoms, 324 k-points, 1,792-point k-mesh for the density of states): 24 to 25 s each on 16 vCPUs (AMD EPYC).", "Of these, the runs added for the analysis of the shells (methods run: r²SCAN) used 6.7 vCPU-minutes.", "Of these, the runs added for the analysis of the Fermi level (methods run: r²SCAN) used 6.4 vCPU-minutes.", "A calculation may also rest on runs that weren't added for it."]}}